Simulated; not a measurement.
{"formula": "Sr4Al6O12S", "space_group": "I-43m", "property": "Raman spectrum", "method": {"name": "harmonic modes at Γ, from force constants, Born charges and Raman tensors by perturbation theory in r²SCAN, with Placzek's formula for a powder's areas at 532 nm and 300 K, off resonance", "program": "The DFT code, with our own scripts for the modes, their symmetries and their areas", "known_error": "In our tests on 40 insulators, half of 110 measured Raman lines were met within 1.4%, and nine in ten within 7%; the line of largest area was the one that is measured strongest in 8 of 10 crystals (whose spectra we took from memory), and no efficiency was set against a measured one."}, "notes": ["Strongest means of largest area. Widths aren't calculated, and a narrow line may stand taller.", "Only a few kinds of bond are examined in naming a mode's motion, so it may also stretch others.", "Polar modes are given at their transverse frequencies, with only the Raman area that is scattered within about 15 cm⁻¹ of those. Their longitudinal and oblique waves scatter at other frequencies, and are left out of the lines, the total and the shares.", "Stability away from Γ wasn't calculated.", "The remaining notes are on the crystal's structure and ground state.", "The gap in r²SCAN is typically 20 to 30% too narrow, by our tests."], "caution": "Some of these results are doubtful; see the notes after them.", "structure": {"cell": {"a": 9.273}, "sites": [["Sr", "8c", 0.1848, 0.1848, 0.1848], ["Al", "12d", 0.25, 0.5, 0], ["O", "24g", 0.1521, 0.1521, 0.4474], ["S", "2a", 0, 0, 0]], "relaxed_in": "r²SCAN", "starting_structure": "a calculated one from the Materials Project"}, "values": {"lines_allowed_by_symmetry": 18, "strongest_line_cm-1": 109, "strongest_line_percent_of_area": 22, "strongest_line_efficiency_1e-9_per_cm_per_sr": 17, "total_efficiency_1e-9_per_cm_per_sr": 77, "lines": [{"frequency_cm-1": 63, "symmetry": "T2", "area_percent_of_strongest": 1, "kinetic_energy_and_motion": "O 60%, Sr 32%"}, {"frequency_cm-1": 109, "symmetry": "A1", "area_percent_of_strongest": 100, "kinetic_energy_and_motion": "Sr 82%, O 18%"}, {"frequency_cm-1": 119, "symmetry": "T2", "area_percent_of_strongest": 19, "kinetic_energy_and_motion": "Sr 65%"}, {"frequency_cm-1": 120, "symmetry": "E", "area_percent_of_strongest": 94, "kinetic_energy_and_motion": "Sr 99%"}, {"frequency_cm-1": 181, "symmetry": "T2", "area_percent_of_strongest": "<1", "kinetic_energy_and_motion": "O 35%, Sr 26%, S 26%"}, {"frequency_cm-1": 194, "symmetry": "T2", "area_percent_of_strongest": 72, "kinetic_energy_and_motion": "S 57%, Sr 24%, O 16%"}, {"frequency_cm-1": 223, "symmetry": "A1", "area_percent_of_strongest": 10, "kinetic_energy_and_motion": "O 83%, Sr 17%"}, {"frequency_cm-1": 284, "symmetry": "E", "area_percent_of_strongest": 7, "kinetic_energy_and_motion": "O 88%"}, {"frequency_cm-1": 289, "symmetry": "T2", "area_percent_of_strongest": 15, "kinetic_energy_and_motion": "O 92%"}, {"frequency_cm-1": 395, "symmetry": "T2", "area_percent_of_strongest": 4, "kinetic_energy_and_motion": "O 57%, Al 42%"}, {"frequency_cm-1": 407, "symmetry": "T2", "area_percent_of_strongest": 8, "kinetic_energy_and_motion": "O 74%, Al 23%"}, {"frequency_cm-1": 436, "symmetry": "A1", "area_percent_of_strongest": 64, "kinetic_energy_and_motion": "O 99%"}, {"frequency_cm-1": 449, "symmetry": "E", "area_percent_of_strongest": 20, "kinetic_energy_and_motion": "O 85%"}, {"frequency_cm-1": 520, "symmetry": "E", "area_percent_of_strongest": 18, "kinetic_energy_and_motion": "Al 62%, O 38%"}, {"frequency_cm-1": 634, "symmetry": "T2", "area_percent_of_strongest": 3, "kinetic_energy_and_motion": "Al 74%, O 26%; stretches Al–O"}, {"frequency_cm-1": 683, "symmetry": "T2", "area_percent_of_strongest": 19, "kinetic_energy_and_motion": "Al 73%, O 27%; stretches Al–O"}, {"frequency_cm-1": 859, "symmetry": "T2", "area_percent_of_strongest": 2, "kinetic_energy_and_motion": "O 74%, Al 26%; stretches Al–O"}, {"frequency_cm-1": 907, "symmetry": "E", "area_percent_of_strongest": "<1", "kinetic_energy_and_motion": "O 88%; stretches Al–O"}], "optical_modes_by_where_symmetry_allows_them": {"Raman": "3A1 + 5E", "Raman and infrared": "10T2", "neither Raman nor infrared": "2A2 + 7T1"}, "mean_electronic_permittivity": 2.68}, "ground_state": {"method": "r²SCAN", "program": "dft", "energy_above_hull_meV_per_atom": 9, "magnetic_order": "none"}, "notes_on_the_results": {"notes": ["The line at 120 cm⁻¹ is 94% as strong as the strongest, so a small error could make them change places.", "In the vibration at 109 cm⁻¹, with the largest move of an atom taken as 0.1 Å, the first-order changes of length include +0.10 Å for Sr–S (2.97 Å long)."]}, "run_times": {"this_property": ["r²SCAN DFPT Γ-point phonons, permittivity and Born charges with their ground state (23 atoms, 3×3×3 k-mesh, further k-points of its own for the field's response): 53 s on 16 vCPUs (AMD EPYC).", "r²SCAN DFPT Raman tensors and χ⁽²⁾ with their ground state (23 atoms, 2×2×2 k-mesh, 3×3×3 k-mesh for the density and further k-points of its own for the field's response): 37 s on 16 vCPUs (AMD EPYC).", "Together these used 24 vCPU-minutes."]}}